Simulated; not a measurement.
{"material": "amorphous Mg₀.₅Ti₀.₅O₁.₂₉N₀.₁₄ on SiGe₃", "family": "amorphous insulators on silicon, germanium and other cubic channels", "design": {"channel": "SiGe3", "host": "Mg", "guest": "Ti", "share": 0.5, "nitrogen": 0.1}, "what": "one periodic stack of amorphous Mg₀.₅Ti₀.₅O₁.₂₉N₀.₁₄ and SiGe₃(001), with two interfaces", "formula": "Mg29Ti29Ge64N10O88Si24", "method": "A stack is periodic, with two abrupt interfaces on SiGe₃(001), and has no native oxide, interlayer, hydrogen or fixed charge. The insulator has just enough extra anions to take the electrons of the faces' cut bonds. The channel is an unstrained, ordered cell of eight atoms, and not a random alloy. The insulator was melted and quenched between the faces by the learned potential PET-MAD, with every mass set to 25 u, under restraints that keep the channel whole, its back bonds free of anions, the anions apart and the film unpolarised. Then r²SCAN relaxed it for up to about eight steps at one k-point, with the channel's inner planes held, and lined up the two sides by the potentials at their atoms. The insulator's edges are medians over 6 cells of the glass alone, which PET-MAD quenched and r²SCAN relaxed. They are from PBE0 with 1/ε∞ of exact exchange, in one snapshot of PET-MAD's zero-point and 300 K vibrations. The channel's edges are HSE06's at r²SCAN's lattice, with the valence edge raised as spin–orbit coupling raises r²SCAN's. The code is our DFT code, but for the channel's lattice and spin–orbit shift and the glass's ε∞, which are VASP's.", "check_against_measurements": {"summary": "This method failed its check, against internal photoemission from one group on 12 channels and photoemission from seven groups on silicon. Between channels, a change in the insulator's conduction edge over the channel's valence edge was 0.68 eV off (root mean square), where 0.5 was allowed and predicting no change gives 0.70. A change of insulator was 0.69 eV off for electrons, against 0.64, and 0.87 for holes, against 0.92. Without silica, both were about twice as far off as predicting no change. Against internal photoemission, the conduction edges of insulators other than silica lay 0.5 eV too low on silicon, on average, and 0.5 eV too high on germanium. Barriers for holes were 0.7 eV too high on average, and Al₂O₃'s and HfO₂'s on silicon 0.9 to 2.3 eV too high. Nine of the alloy channels weren't compared, SiGe among them. The channel's gap, which the barrier for electrons subtracts, is unchecked, as are the density, the permittivity and the bonds.", "properties": {}}, "caveats": ["The potential feels no long-range field, and it sets where the ions near the interface end up, and so the interface's dipole. Melting eight pairs again in r²SCAN moved their mean barriers by up to 0.7 eV, and the standard errors leave that out.", "A stack has a gap if r²SCAN gives it over 0.3 eV at its one k-point. The others are averaged in, and the mean is unsound if they are the majority.", "By our own rule, a cell is partly crystallised if its cations' strongest Bragg peak is over half a perfect crystal's. Glassy ones have 0.15 to 0.4 of it, and some lie between.", "The hybrid's gaps of these glasses can miss those of real films by about 2 eV either way. Silica's is 9.9 eV against a measured 8.9 (Afanas'ev and Stesmans, 2000)."], "this_stack": {"electron_barrier_ev": 1.3, "hole_barrier_ev": 2.642, "r2scan_gap_at_one_k_point_ev": 0.546}, "mean_of_all_stacks": {"electron_barrier_ev": 1.401, "hole_barrier_ev": 2.536, "percent_with_a_gap": 100.0}, "partly_crystallised": false, "strongest_bragg_peak_of_the_cations": 0.169, "mean_atom_of_the_channel_faces": {"bonds_to_insulator_anions": 1.938, "bonds_to_insulator_cations": 0.25, "bonds_along_the_face": 0.0, "share_with_under_four_bonds": 0.062}, "largest_force_left_ev_angstrom": 0.09, "quench_ps": 13.8, "structure_from_learned_potential": {"lattice_angstrom": [[11.229, 0.0, 0.0], [0.0, 11.229, 0.0], [0.0, 0.0, 32.211]], "sites_fractional": [["Ge", 0.0045, 0.994, 0.4309], ["Ge", 0.2648, 0.2876, 0.436], ["Ge", 0.976, 0.4706, 0.4426], ["Ge", 0.2817, 0.7484, 0.4308], ["Ge", 0.479, 0.9899, 0.4336], ["Ge", 0.7685, 0.2684, 0.4311], ["Ge", 0.4864, 0.4836, 0.4272], ["Ge", 0.7821, 0.7792, 0.4405], ["Ge", 0.3669, 0.1329, 0.3926], ["Ge", 0.3771, 0.6161, 0.383], ["Ge", 0.8769, 0.1238, 0.3895], ["Ge", 0.8756, 0.6203, 0.3965], ["Si", 0.1206, 0.3857, 0.3928], ["Si", 0.1331, 0.8667, 0.3915], ["Si", 0.6318, 0.3765, 0.388], ["Si", 0.6335, 0.8824, 0.3951], ["Si", 0.2485, 0.9995, 0.3497], ["Si", 0.2428, 0.4962, 0.3468], ["Si", 0.7504, 0.9991, 0.349], ["Si", 0.7514, 0.5052, 0.349], ["Ge", 0.0044, 0.2539, 0.3492], ["Ge", 0.0003, 0.7471, 0.3505], ["Ge", 0.5009, 0.2505, 0.3489], ["Ge", 0.5096, 0.7559, 0.3492], ["Ge", 0.1264, 0.1236, 0.305], ["Ge", 0.3736, 0.3764, 0.305], ["Ge", 0.1264, 0.6236, 0.305], ["Ge", 0.3736, 0.8764, 0.305], ["Ge", 0.6264, 0.1236, 0.305], ["Ge", 0.8736, 0.3764, 0.305], ["Ge", 0.6264, 0.6236, 0.305], ["Ge", 0.8736, 0.8764, 0.305], ["Ge", 0.0014, 0.9986, 0.2605], ["Ge", 0.2486, 0.2514, 0.2605], ["Ge", 0.0014, 0.4986, 0.2605], ["Ge", 0.2486, 0.7514, 0.2605], ["Ge", 0.5014, 0.9986, 0.2605], ["Ge", 0.7486, 0.2514, 0.2605], ["Ge", 0.5014, 0.4986, 0.2605], ["Ge", 0.7486, 0.7514, 0.2605], ["Ge", 0.3736, 0.1236, 0.2169], ["Ge", 0.3736, 0.6236, 0.2169], ["Ge", 0.8736, 0.1236, 0.2169], ["Ge", 0.8736, 0.6236, 0.2169], ["Si", 0.1264, 0.3764, 0.2169], ["Si", 0.1264, 0.8764, 0.2169], ["Si", 0.6264, 0.3764, 0.2169], ["Si", 0.6264, 0.8764, 0.2169], ["Si", 0.2486, 0.9986, 0.1743], ["Si", 0.2486, 0.4986, 0.1743], ["Si", 0.7486, 0.9986, 0.1743], ["Si", 0.7486, 0.4986, 0.1743], ["Ge", 0.0014, 0.2514, 0.1743], ["Ge", 0.0014, 0.7514, 0.1743], ["Ge", 0.5014, 0.2514, 0.1743], ["Ge", 0.5014, 0.7514, 0.1743], ["Ge", 0.1264, 0.1236, 0.1307], ["Ge", 0.3736, 0.3764, 0.1307], ["Ge", 0.1264, 0.6236, 0.1307], ["Ge", 0.3736, 0.8764, 0.1307], ["Ge", 0.6264, 0.1236, 0.1307], ["Ge", 0.8736, 0.3764, 0.1307], ["Ge", 0.6264, 0.6236, 0.1307], ["Ge", 0.8736, 0.8764, 0.1307], ["Ge", 0.0052, 0.999, 0.0863], ["Ge", 0.2485, 0.2536, 0.0824], ["Ge", 0.0018, 0.5032, 0.0837], ["Ge", 0.2461, 0.7485, 0.0835], ["Ge", 0.4995, 0.9998, 0.0849], ["Ge", 0.7535, 0.2491, 0.0887], ["Ge", 0.5049, 0.4941, 0.0866], ["Ge", 0.7462, 0.7488, 0.0859], ["Ge", 0.3782, 0.1247, 0.0375], ["Ge", 0.3741, 0.6082, 0.0431], ["Ge", 0.8839, 0.1316, 0.0458], ["Ge", 0.869, 0.6281, 0.0399], ["Si", 0.1208, 0.3771, 0.038], ["Si", 0.1225, 0.8818, 0.0393], ["Si", 0.638, 0.3736, 0.0455], ["Si", 0.6273, 0.8746, 0.0424], ["Si", 0.2722, 0.9764, 0.9956], ["Si", 0.2714, 0.473, 0.996], ["Si", 0.7593, 0.0043, 0.0064], ["Si", 0.7617, 0.4814, 0.9984], ["Ge", 0.9818, 0.2602, 0.9918], ["Ge", 0.9513, 0.8003, 0.9993], ["Ge", 0.5599, 0.2159, 0.9999], ["Ge", 0.4788, 0.7578, 0.0006], ["O", 0.8878, 0.1109, 0.5283], ["O", 0.0765, 0.6847, 0.8058], ["Mg", 0.4309, 0.6578, 0.6876], ["O", 0.8377, 0.4537, 0.8993], ["O", 0.2287, 0.7007, 0.8859], ["Mg", 0.5149, 0.2206, 0.6615], ["Ti", 0.7052, 0.5926, 0.7024], ["Mg", 0.8566, 0.6817, 0.7877], ["O", 0.177, 0.475, 0.7868], ["O", 0.3853, 0.2914, 0.7015], ["Ti", 0.9112, 0.4865, 0.8536], ["Mg", 0.062, 0.4652, 0.5441], ["Mg", 0.9828, 0.5197, 0.6424], ["Mg", 0.7061, 0.7856, 0.6375], ["Mg", 0.9495, 0.9374, 0.5129], ["O", 0.7123, 0.7074, 0.5831], ["N", 0.4621, 0.7203, 0.9453], ["Ti", 0.9853, 0.7842, 0.6841], ["O", 0.8256, 0.0596, 0.7195], ["O", 0.2273, 0.4065, 0.5564], ["Mg", 0.2918, 0.1417, 0.6993], ["O", 0.6968, 0.2227, 0.4769], ["Ti", 0.5792, 0.7969, 0.7539], ["O", 0.0034, 0.8386, 0.873], ["Ti", 0.4922, 0.3746, 0.7377], ["O", 0.6872, 0.2, 0.6715], ["Ti", 0.7746, 0.0726, 0.5656], ["Mg", 0.9766, 0.2211, 0.5986], ["N", 0.4423, 0.4987, 0.5449], ["O", 0.8444, 0.6299, 0.8468], ["Mg", 0.045, 0.7318, 0.5893], ["O", 0.7504, 0.22, 0.8839], ["O", 0.5756, 0.236, 0.7427], ["N", 0.8791, 0.3519, 0.4605], ["Ti", 0.8773, 0.338, 0.7822], ["O", 0.3861, 0.6367, 0.6289], ["Ti", 0.207, 0.7738, 0.5252], ["Ti", 0.3472, 0.3665, 0.5149], ["Mg", 0.7414, 0.3358, 0.9303], ["O", 0.2518, 0.2158, 0.8045], ["O", 0.071, 0.5325, 0.8715], ["Ti", 0.1276, 0.3178, 0.7968], ["N", 0.2278, 0.6713, 0.5716], ["Ti", 0.6779, 0.2625, 0.8408], ["O", 0.4175, 0.0785, 0.6641], ["O", 0.7656, 0.7354, 0.4946], ["Ti", 0.2515, 0.4044, 0.6854], ["Ti", 0.4379, 0.3414, 0.9193], ["Mg", 0.3367, 0.5792, 0.7657], ["O", 0.9342, 0.5056, 0.7759], ["Ti", 0.2308, 0.8442, 0.7298], ["O", 0.4443, 0.2874, 0.6102], ["Mg", 0.0692, 0.1863, 0.5161], ["O", 0.8312, 0.9002, 0.556], ["Mg", 0.5794, 0.1444, 0.5118], ["O", 0.9931, 0.3319, 0.8286], ["O", 0.21, 0.2673, 0.488], ["O", 0.5763, 0.6486, 0.8694], ["O", 0.5273, 0.7687, 0.5274], ["O", 0.3808, 0.87, 0.4258], ["O", 0.2534, 0.0126, 0.9488], ["O", 0.3852, 0.4929, 0.8987], ["Mg", 0.2004, 0.0022, 0.5805], ["O", 0.0659, 0.0266, 0.8032], ["O", 0.1492, 0.8709, 0.6138], ["O", 0.8925, 0.8921, 0.4541], ["O", 0.5581, 0.1457, 0.8273], ["O", 0.4829, 0.0216, 0.4861], ["O", 0.0152, 0.5421, 0.49], ["O", 0.6934, 0.5221, 0.9572], ["Ti", 0.335, 0.6306, 0.9228], ["Mg", 0.4528, 0.925, 0.54], ["O", 0.9438, 0.3447, 0.6406], ["Ti", 0.8091, 0.3144, 0.5211], ["Ti", 0.0448, 0.8539, 0.8196], ["O", 0.8349, 0.3237, 0.7218], ["O", 0.4504, 0.2563, 0.5293], ["Mg", 0.775, 0.0239, 0.6615], ["O", 0.0965, 0.4683, 0.703], ["Mg", 0.4858, 0.5177, 0.8447], ["N", 0.8559, 0.922, 0.9786], ["O", 0.3525, 0.3763, 0.971], ["O", 0.2724, 0.0234, 0.7415], ["O", 0.0783, 0.8958, 0.714], ["O", 0.3435, 0.0226, 0.8377], ["O", 0.8104, 0.5477, 0.6604], ["Ti", 0.5601, 0.3444, 0.5757], ["O", 0.4535, 0.7024, 0.7484], ["O", 0.6688, 0.1022, 0.9844], ["O", 0.5701, 0.2858, 0.9493], ["N", 0.3322, 0.8264, 0.6811], ["O", 0.6274, 0.9794, 0.5475], ["O", 0.6557, 0.4169, 0.613], ["O", 0.4484, 0.4084, 0.7899], ["Mg", 0.2534, 0.2805, 0.6033], ["O", 0.9509, 0.6796, 0.7267], ["N", 0.6868, 0.2304, 0.5577], ["O", 0.6293, 0.9413, 0.6385], ["O", 0.6153, 0.4623, 0.7127], ["Mg", 0.9489, 0.9966, 0.7556], ["N", 0.3767, 0.3959, 0.4556], ["O", 0.2133, 0.8643, 0.7916], ["O", 0.0631, 0.0411, 0.4785], ["O", 0.1989, 0.6799, 0.7364], ["Ti", 0.1868, 0.6042, 0.8377], ["O", 0.7136, 0.6881, 0.751], ["Ti", 0.4806, 0.9343, 0.6629], ["O", 0.2496, 0.4437, 0.6325], ["O", 0.0459, 0.7951, 0.5289], ["O", 0.9752, 0.7358, 0.9502], ["Mg", 0.3556, 0.0414, 0.9026], ["O", 0.3405, 0.6018, 0.8242], ["O", 0.2754, 0.9178, 0.5344], ["Mg", 0.7335, 0.6036, 0.9005], ["Mg", 0.0122, 0.3043, 0.6953], ["Mg", 0.0624, 0.6885, 0.9048], ["Mg", 0.8755, 0.856, 0.9189], ["O", 0.9121, 0.8538, 0.7893], ["Mg", 0.8776, 0.6109, 0.5204], ["Ti", 0.454, 0.6371, 0.5072], ["O", 0.5532, 0.9111, 0.7156], ["Ti", 0.0665, 0.5762, 0.7484], ["Ti", 0.6963, 0.8177, 0.5425], ["O", 0.2295, 0.5774, 0.9625], ["O", 0.5744, 0.8742, 0.8028], ["Ti", 0.2296, 0.0331, 0.7959], ["Ti", 0.7326, 0.1922, 0.7289], ["O", 0.7712, 0.4025, 0.8199], ["N", 0.3007, 0.6927, 0.4838], ["O", 0.5454, 0.5879, 0.4641], ["O", 0.1396, 0.1612, 0.5784], ["O", 0.723, 0.7785, 0.9149], ["O", 0.365, 0.503, 0.712], ["Ti", 0.3211, 0.5435, 0.5877], ["O", 0.7691, 0.4663, 0.5338], ["O", 0.3678, 0.8725, 0.0042], ["O", 0.5476, 0.3574, 0.866], ["O", 0.8529, 0.8483, 0.663], ["O", 0.7823, 0.2017, 0.7881], ["Ti", 0.2914, 0.79, 0.624], ["O", 0.9522, 0.5762, 0.5784], ["O", 0.1769, 0.2513, 0.674], ["O", 0.6064, 0.6877, 0.6749], ["O", 0.0406, 0.2648, 0.7546], ["Ti", 0.5684, 0.7825, 0.9018], ["Mg", 0.7674, 0.5406, 0.5932], ["Ti", 0.5096, 0.9885, 0.8365], ["N", 0.5125, 0.9392, 0.8892], ["Mg", 0.4136, 0.2525, 0.8318], ["O", 0.0494, 0.6811, 0.6485], ["O", 0.3666, 0.2216, 0.894], ["O", 0.8558, 0.0967, 0.6134], ["Mg", 0.7702, 0.3564, 0.6577], ["O", 0.8434, 0.3633, 0.9838], ["O", 0.9667, 0.3173, 0.5445], ["O", 0.403, 0.893, 0.6051]]}, "structure_after_r2scan": {"lattice_angstrom": [[11.229, 0.0, 0.0], [0.0, 11.229, 0.0], [0.0, 0.0, 32.211]], "sites_fractional": [["Ge", 0.0, 0.9929, 0.4313], ["Ge", 0.2611, 0.2862, 0.4361], ["Ge", 0.9688, 0.4688, 0.4431], ["Ge", 0.2783, 0.7514, 0.4299], ["Ge", 0.4727, 0.9875, 0.4341], ["Ge", 0.7687, 0.2639, 0.4322], ["Ge", 0.4825, 0.4851, 0.4254], ["Ge", 0.7763, 0.7795, 0.4394], ["Ge", 0.363, 0.1309, 0.3934], ["Ge", 0.373, 0.6181, 0.382], ["Ge", 0.876, 0.1237, 0.3895], ["Ge", 0.8708, 0.6192, 0.3971], ["Si", 0.1165, 0.3846, 0.3941], ["Si", 0.1313, 0.8699, 0.3921], ["Si", 0.6302, 0.3732, 0.39], ["Si", 0.6306, 0.8865, 0.3955], ["Si", 0.2476, 0.9993, 0.3491], ["Si", 0.2404, 0.4941, 0.3466], ["Si", 0.7506, 0.9987, 0.3486], ["Si", 0.7485, 0.5018, 0.3491], ["Ge", 0.0037, 0.2539, 0.3488], ["Ge", 0.9994, 0.7462, 0.3507], ["Ge", 0.4997, 0.2488, 0.3491], ["Ge", 0.5093, 0.757, 0.349], ["Ge", 0.1264, 0.1236, 0.305], ["Ge", 0.3736, 0.3764, 0.305], ["Ge", 0.1264, 0.6236, 0.305], ["Ge", 0.3736, 0.8764, 0.305], ["Ge", 0.6264, 0.1236, 0.305], ["Ge", 0.8736, 0.3764, 0.305], ["Ge", 0.6264, 0.6236, 0.305], ["Ge", 0.8736, 0.8764, 0.305], ["Ge", 0.0014, 0.9986, 0.2605], ["Ge", 0.2486, 0.2514, 0.2605], ["Ge", 0.0014, 0.4986, 0.2605], ["Ge", 0.2486, 0.7514, 0.2605], ["Ge", 0.5014, 0.9986, 0.2605], ["Ge", 0.7486, 0.2514, 0.2605], ["Ge", 0.5014, 0.4986, 0.2605], ["Ge", 0.7486, 0.7514, 0.2605], ["Ge", 0.3736, 0.1236, 0.2169], ["Ge", 0.3736, 0.6236, 0.2169], ["Ge", 0.8736, 0.1236, 0.2169], ["Ge", 0.8736, 0.6236, 0.2169], ["Si", 0.1264, 0.3764, 0.2169], ["Si", 0.1264, 0.8764, 0.2169], ["Si", 0.6264, 0.3764, 0.2169], ["Si", 0.6264, 0.8764, 0.2169], ["Si", 0.2486, 0.9986, 0.1743], ["Si", 0.2486, 0.4986, 0.1743], ["Si", 0.7486, 0.9986, 0.1743], ["Si", 0.7486, 0.4986, 0.1743], ["Ge", 0.0014, 0.2514, 0.1743], ["Ge", 0.0014, 0.7514, 0.1743], ["Ge", 0.5014, 0.2514, 0.1743], ["Ge", 0.5014, 0.7514, 0.1743], ["Ge", 0.1264, 0.1236, 0.1307], ["Ge", 0.3736, 0.3764, 0.1307], ["Ge", 0.1264, 0.6236, 0.1307], ["Ge", 0.3736, 0.8764, 0.1307], ["Ge", 0.6264, 0.1236, 0.1307], ["Ge", 0.8736, 0.3764, 0.1307], ["Ge", 0.6264, 0.6236, 0.1307], ["Ge", 0.8736, 0.8764, 0.1307], ["Ge", 0.0079, 0.9965, 0.0871], ["Ge", 0.2503, 0.2521, 0.0831], ["Ge", 0.9958, 0.5077, 0.0844], ["Ge", 0.2443, 0.7495, 0.0834], ["Ge", 0.4971, 0.0004, 0.0848], ["Ge", 0.7482, 0.2562, 0.0893], ["Ge", 0.5027, 0.4957, 0.0872], ["Ge", 0.7445, 0.749, 0.0863], ["Ge", 0.376, 0.1248, 0.0366], ["Ge", 0.3727, 0.6093, 0.0433], ["Ge", 0.8671, 0.1154, 0.0493], ["Ge", 0.8662, 0.6314, 0.039], ["Si", 0.1285, 0.3868, 0.0401], ["Si", 0.1211, 0.8815, 0.0383], ["Si", 0.6315, 0.3751, 0.0448], ["Si", 0.6213, 0.871, 0.043], ["Si", 0.2709, 0.9771, 0.9961], ["Si", 0.2732, 0.4784, 0.9952], ["Si", 0.7469, 0.9972, 0.0052], ["Si", 0.7568, 0.4833, 1.0], ["Ge", 0.9589, 0.2792, 0.0143], ["Ge", 0.9496, 0.8027, 0.9995], ["Ge", 0.5546, 0.2169, 0.0002], ["Ge", 0.4749, 0.7571, 0.0004], ["O", 0.8864, 0.1028, 0.5335], ["O", 0.0705, 0.6869, 0.8067], ["Mg", 0.4218, 0.6556, 0.6868], ["O", 0.8389, 0.4539, 0.9003], ["O", 0.2267, 0.7051, 0.8865], ["Mg", 0.5116, 0.2283, 0.6548], ["Ti", 0.6985, 0.5934, 0.7025], ["Mg", 0.8506, 0.6818, 0.7879], ["O", 0.1722, 0.4775, 0.7883], ["O", 0.3933, 0.2933, 0.6987], ["Ti", 0.9105, 0.4876, 0.8539], ["Mg", 0.0514, 0.4602, 0.5432], ["Mg", 0.9739, 0.5165, 0.6434], ["Mg", 0.6959, 0.7813, 0.6362], ["Mg", 0.9403, 0.9379, 0.5136], ["O", 0.6977, 0.6988, 0.5828], ["N", 0.4615, 0.7196, 0.945], ["Ti", 0.9742, 0.7819, 0.6852], ["O", 0.8134, 0.0558, 0.7225], ["O", 0.2224, 0.4081, 0.5543], ["Mg", 0.2986, 0.1441, 0.7014], ["O", 0.7065, 0.202, 0.478], ["Ti", 0.5722, 0.7981, 0.7521], ["O", 0.0006, 0.8409, 0.874], ["Ti", 0.4891, 0.3748, 0.7385], ["O", 0.6766, 0.198, 0.6749], ["Ti", 0.7724, 0.0537, 0.5696], ["Mg", 0.9728, 0.2127, 0.6004], ["N", 0.4222, 0.5169, 0.5414], ["O", 0.8404, 0.6299, 0.8474], ["Mg", 0.0353, 0.7334, 0.5909], ["O", 0.7469, 0.2189, 0.8852], ["O", 0.5728, 0.2403, 0.7498], ["N", 0.8755, 0.3486, 0.4631], ["Ti", 0.8742, 0.3351, 0.7836], ["O", 0.3714, 0.6389, 0.6284], ["Ti", 0.1944, 0.7721, 0.5241], ["Ti", 0.3512, 0.3745, 0.5124], ["Mg", 0.7345, 0.3403, 0.9297], ["O", 0.2474, 0.2168, 0.8044], ["O", 0.0694, 0.5368, 0.8724], ["Ti", 0.123, 0.32, 0.7984], ["N", 0.213, 0.6744, 0.5716], ["Ti", 0.6768, 0.2603, 0.8413], ["O", 0.4146, 0.0831, 0.6621], ["O", 0.7605, 0.7335, 0.4939], ["Ti", 0.249, 0.4017, 0.6849], ["Ti", 0.4372, 0.3428, 0.9178], ["Mg", 0.3328, 0.5789, 0.766], ["O", 0.9306, 0.5043, 0.7779], ["Ti", 0.2231, 0.8455, 0.7296], ["O", 0.4439, 0.2826, 0.6024], ["Mg", 0.0754, 0.1827, 0.5177], ["O", 0.8257, 0.8861, 0.5577], ["Mg", 0.5792, 0.1369, 0.5115], ["O", 0.9911, 0.3322, 0.8312], ["O", 0.2153, 0.2626, 0.4891], ["O", 0.5727, 0.6475, 0.8699], ["O", 0.5173, 0.7687, 0.5269], ["O", 0.4035, 0.8468, 0.4345], ["O", 0.2527, 0.0136, 0.9491], ["O", 0.3791, 0.4927, 0.8977], ["Mg", 0.2093, 0.9999, 0.5838], ["O", 0.0597, 0.0276, 0.804], ["O", 0.1381, 0.8697, 0.6136], ["O", 0.888, 0.8902, 0.4544], ["O", 0.5525, 0.1458, 0.8294], ["O", 0.4714, 0.0264, 0.4864], ["O", 0.0126, 0.5412, 0.4899], ["O", 0.693, 0.5156, 0.9571], ["Ti", 0.3327, 0.6321, 0.9218], ["Mg", 0.4426, 0.9233, 0.5376], ["O", 0.9402, 0.3396, 0.6423], ["Ti", 0.8063, 0.2922, 0.5218], ["Ti", 0.0389, 0.8551, 0.8201], ["O", 0.829, 0.3206, 0.7238], ["O", 0.4738, 0.2781, 0.5222], ["Mg", 0.7623, 0.0183, 0.6648], ["O", 0.0911, 0.4711, 0.7032], ["Mg", 0.4808, 0.5191, 0.8441], ["N", 0.8534, 0.9242, 0.9789], ["O", 0.3519, 0.3796, 0.9711], ["O", 0.2692, 0.0218, 0.7416], ["O", 0.0685, 0.8945, 0.7145], ["O", 0.3372, 0.0221, 0.8379], ["O", 0.8048, 0.5449, 0.6621], ["Ti", 0.5826, 0.3328, 0.5717], ["O", 0.4473, 0.7032, 0.7477], ["O", 0.6613, 0.1011, 0.9849], ["O", 0.5665, 0.286, 0.9495], ["N", 0.324, 0.8284, 0.6808], ["O", 0.6228, 0.9689, 0.5463], ["O", 0.6535, 0.4041, 0.6167], ["O", 0.4386, 0.4123, 0.7905], ["Mg", 0.2622, 0.282, 0.5975], ["O", 0.9443, 0.6782, 0.7282], ["N", 0.6844, 0.2046, 0.561], ["O", 0.621, 0.9387, 0.6363], ["O", 0.6118, 0.4623, 0.7148], ["Mg", 0.9405, 0.9959, 0.7569], ["N", 0.3674, 0.4029, 0.4537], ["O", 0.2062, 0.8651, 0.7918], ["O", 0.0546, 0.0404, 0.4797], ["O", 0.193, 0.6808, 0.7372], ["Ti", 0.1833, 0.6074, 0.8374], ["O", 0.7073, 0.6904, 0.7506], ["Ti", 0.4719, 0.9369, 0.6611], ["O", 0.2469, 0.4345, 0.6313], ["O", 0.0281, 0.7864, 0.5278], ["O", 0.971, 0.7352, 0.9506], ["Mg", 0.3521, 0.0438, 0.9021], ["O", 0.3374, 0.609, 0.8244], ["O", 0.2631, 0.9152, 0.5335], ["Mg", 0.7327, 0.6034, 0.9001], ["Mg", 0.0087, 0.3055, 0.6977], ["Mg", 0.0616, 0.6915, 0.9054], ["Mg", 0.8728, 0.8568, 0.9192], ["O", 0.9053, 0.8538, 0.7906], ["Mg", 0.9105, 0.6553, 0.5186], ["Ti", 0.442, 0.6431, 0.5031], ["O", 0.5449, 0.9127, 0.7137], ["Ti", 0.0622, 0.5754, 0.7484], ["Ti", 0.6846, 0.8086, 0.5416], ["O", 0.2276, 0.5804, 0.962], ["O", 0.5692, 0.8742, 0.8015], ["Ti", 0.2233, 0.0323, 0.7959], ["Ti", 0.7235, 0.191, 0.7311], ["O", 0.7681, 0.401, 0.8219], ["N", 0.2826, 0.6907, 0.4828], ["O", 0.5395, 0.5889, 0.4627], ["O", 0.1424, 0.1584, 0.5798], ["O", 0.7205, 0.7772, 0.9157], ["O", 0.3576, 0.5028, 0.7124], ["Ti", 0.3085, 0.5458, 0.5853], ["O", 0.7234, 0.4233, 0.5388], ["O", 0.3636, 0.8703, 0.0041], ["O", 0.5466, 0.3604, 0.8672], ["O", 0.8382, 0.8423, 0.6656], ["O", 0.781, 0.1993, 0.7911], ["Ti", 0.2811, 0.7893, 0.6241], ["O", 0.94, 0.5753, 0.5763], ["O", 0.1739, 0.252, 0.683], ["O", 0.5973, 0.6858, 0.6748], ["O", 0.0319, 0.2675, 0.7571], ["Ti", 0.567, 0.7823, 0.9013], ["Mg", 0.7576, 0.5316, 0.5895], ["Ti", 0.5036, 0.9877, 0.8355], ["N", 0.5094, 0.9387, 0.8882], ["Mg", 0.4101, 0.2547, 0.8308], ["O", 0.0375, 0.6792, 0.649], ["O", 0.3638, 0.2234, 0.8934], ["O", 0.8518, 0.0862, 0.6174], ["Mg", 0.767, 0.3535, 0.6606], ["O", 0.8469, 0.365, 0.9864], ["O", 0.9613, 0.311, 0.546], ["O", 0.3854, 0.9011, 0.6041]]}, "definitions": "The barrier for holes is the channel's valence edge less the insulator's, and that for electrons is the insulator's conduction edge less the channel's. By our own rule, the glass's valence edge passes over one filled level for every 20 anions, which in oxides usually puts it 0.2 to 0.7 eV under the highest, and with nitrogen can put it further. Its conduction edge passes over up to as many empty levels that are spread over fewer than ten atoms.", "run_times": ["r²SCAN and HSE06 on the channel's crystal in our DFT code (8 atoms): 227 s on 16 vCPUs (AMD EPYC).", "melt, quench and vibrations of the glass with PET-MAD, 6 runs (112 atoms): 2,342 to 2,683 s each on 4 vCPUs (AMD EPYC).", "r²SCAN relaxation of the glass in our DFT code, 6 runs (112 atoms): 168 to 383 s each on 16 vCPUs (AMD EPYC, Intel Xeon).", "levels of the glass in our DFT code, once with HSE06 and twice with dielectric-dependent PBE0, 6 runs (112 atoms): 329 to 801 s each on 16 vCPUs (AMD EPYC, Intel Xeon).", "melt and quench of the insulator on the channel with PET-MAD, 10 runs (244 atoms): 543 to 1,550 s each on 16 vCPUs (AMD EPYC, Intel Xeon).", "r²SCAN relaxation of the stack in our DFT code, 10 runs (244 atoms): 250 to 735 s each on 16 vCPUs (AMD EPYC, Intel Xeon)."]}